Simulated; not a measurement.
{"formula": "Sr3(PO4)2", "space_group": "R-3m", "property": "relaxed structure and ground state", "method": {"name": "LDA", "program": "dft", "in_general": "The crystal is relaxed with density functional theory in a plane-wave PAW code, using LDA, the local density approximation, with spin. DFT starts from a learned potential's guess (PET-MAD or PET-OMat) where that lies near the starting structure, and from the starting structure too where the guess goes far. A few collinear magnetic orders are tried wherever a moment survives, and the relaxation keeps the starting symmetry unless such an order lowers it. All this is at 0 K, for perfectly ordered crystals, without zero-point energy, spin–orbit coupling, a Hubbard U or long-range dispersion forces.", "caveats": ["Its PAW files were made for PBE, and in tests two programs' LDA formation energies typically differed by 0.01 eV per atom, and by 0.02 in oxides."]}, "structure": {"cell": {"a": 5.293, "c": 19.469}, "sites": [["Sr", "3a", 0, 0, 0], ["Sr", "6c", 0, 0, 0.2057], ["P", "6c", 0, 0, 0.4068], ["O", "6c", 0, 0, 0.3283], ["O", "18h", 0.1583, 0.8417, 0.5662]], "relaxed_in": "LDA", "starting_structure": "a measured one from the Crystallography Open Database", "before_relaxation": {"space_group": "R-3m", "cell": {"a": 5.388, "c": 19.786}, "sites": [["Sr", "3a", 0, 0, 0], ["Sr", "6c", 0, 0, 0.2067], ["P", "6c", 0, 0, 0.4065], ["O", "6c", 0, 0, 0.3284], ["O", "18h", 0.1562, 0.8438, 0.5669]]}}, "values": {"volume_Å3_per_atom": 12.11, "density_g_per_cm3": 4.78, "formation_energy_eV_per_atom": -3.273, "band_gap_eV": 5.8, "least_direct_gap_eV": 5.95, "magnetic_order": "none"}, "measured": ["Measured at 300 K: a = 5.388 Å and c = 19.786 Å (Ji et al., The Journal of Physical Chemistry C, 2015; COD 1529463). The relaxed volume is 5.0% smaller. In the measured cell, the relaxed fractional coordinates put every atom within 0.03 Å of its measured place."], "notes_on_the_results": {"notes": ["Relaxed Sr₃(PO₄)₂: space group R-3m, 13 atoms in the primitive cell, 12.11 Å³ per atom, 4.78 g/cm³", "Neighbours: Sr1 has 12 O (6 at 2.53 and 6 at 3.06 Å). Sr2 has 10 O (1 at 2.39, 3 at 2.60 and 6 at 2.70 Å). P has 4 O (1 at 1.53 and 3 at 1.54 Å). O1 has 1 P at 1.53 Å and 4 Sr (1 at 2.39 and 3 at 3.06 Å). O2 has 1 P at 1.54 Å and 4 Sr (1 at 2.53, 1 at 2.60 and 2 at 2.70 Å). The shortest Sr–P distance is 3.23 Å and Sr–Sr 3.41 Å.", "Formation energy: −3.273 eV per atom, from fcc Sr (space group Fm-3m), black P (space group Cmce; measured enthalpies usually start from red P or else from white P, which lies higher) and O₂ molecules.", "Magnetism: no moments survive from a start with parallel spins.", "Band gap (LDA): 5.80 eV, indirect, from the zone-boundary point k = (0, 0, 1.5) to Γ. The least direct gap is 5.95 eV, at Γ. Here k is in the reciprocal axes of the conventional cell."]}, "run_times": {"this_calculation": ["LDA single point, 2 runs (13 atoms): 5 s (108 k-points, spin-polarised) and 6 s (245 k-points) on 4 vCPUs (AMD EPYC).", "LDA relaxation (13 atoms, 108 k-points, 6 steps): 7 s on 4 vCPUs (AMD EPYC).", "LDA single point with band energies, 2 runs (13 atoms, 108 k-points): 5 s (bands at 19 k-points) and 9 s (bands at 51 k-points) on 4 vCPUs (AMD EPYC).", "Together these used 2.1 vCPU-minutes."]}}